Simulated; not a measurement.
{"material": "amorphous As₂₄Ge₁₉Sb₁₁Se₄₆", "family": "infrared chalcogenide glasses", "design": {"base": "Se", "second": "Sb", "second_percent": 11, "third": "Ge", "third_percent": 19, "fourth": "As", "fourth_percent": 24}, "nominal_atomic_percent": {"As": 24.0, "Ge": 19.0, "Sb": 11.0, "Se": 46.0}, "method": "A learned potential (a NEP) cooled 6 melts of about 100 atoms (starting temperature 1200 K) at 0.7 K/ps, under 0.3 GPa, and another, PET-MAD, annealed them. r²SCAN+rVV10 then relaxed each glass's atoms and volume at 0 K. The melts were cooled under a load, which was chosen to bring six trial glasses near their measured densities. So fast a quench leaves more disorder than a real glass has, and the composition may really crystallise or unmix. VASP then calculated the cells in r²SCAN+rVV10 at one k-point, without spin. A cell counts as relaxed if no force is over 0.15 eV/Å. A learned potential proposes how the ions follow a strain or a field, and directions in which it slides are pinned. That can leave one cell's modulus a fifth too high. The moduli are Voigt's averages, an upper bound. Neighbours are counted within 0.4 Å of the sum of their covalent radii but not across four-membered rings, and their means are over the atoms. The mean bond length averages each kind of bond's median. The formation energy is from the elements' crystals and molecules, whose runs had their own cutoff and k-meshes, with no correction. The electrons' responses are plain r²SCAN's. The spectrum is of independent electrons on a finer mesh, with the empty bands raised by HSE06's shift. Tauc's line is fitted where α is 100,000 to 400,000 per cm. The index is at 1550 nm, from that spectrum alone. The index leaves out the defects' absorption, below the Tauc gap or under 0.25 eV in r²SCAN. A nearly gapless cell's index can be a fifth from the others'.", "check_against_measurements": {"summary": "Against measurements on chalcogenide films and glasses, this method's mean error, and its root-mean-square error in a change, were: density 3% low and 4% (32 cases, and 1 with no value); Young's modulus 14% low and 20% (32 cases); index 7% high and 11% (18 cases); dielectric constant κ 4% high and 24% (8 cases, and 2 with no value); Tauc gap 22% low and 29% (27 cases). Over amorphous materials of all sorts, they were 1% high and 2% for 50 bond lengths, and 1% high and 13% for 53 coordination numbers. Between like materials the Tauc gap did no better than predicting no change. There were too few cases to judge dielectric constant κ. No formation energy or thermal conductivity was compared.", "properties": {"density": {"bar": "met", "least_change_taken_as_resolved": "10%"}, "Young's modulus": {"bar": "missed, with an error in a change of 20%, against a bar of 13% and 44% for predicting no change", "least_change_taken_as_resolved": "22%"}, "refractive index": {"bar": "missed, with an error in a change of 11%, against a bar of 3.5% and 22% for predicting no change", "least_change_taken_as_resolved": "13%"}, "mean bond length": {"bar": "missed, with an error in a change of 2.7% among films, against a bar of 2% and 22% for predicting no change", "least_change_taken_as_resolved": "4%"}, "mean coordination number": {"bar": "missed, with an error in a change of 13% (15% among films), against a bar of 10% and 69% for predicting no change", "least_change_taken_as_resolved": "17%"}}, "failed": {"Tauc gap, between like materials": "an error in a change of 29%, against a bar of 9% and 24% for predicting no change"}}, "remarks": ["Tauc's line is fitted to the cells' mean r²SCAN spectrum of independent electrons, raised by that much, where α is 100,000 to 400,000 cm⁻¹."], "density_g_per_cm3": {"mean": 4.731, "standard_error": 0.026, "cells": 6}, "youngs_modulus_gpa": {"mean": 22.804, "standard_error": 0.653, "cells": 6}, "refractive_index": {"mean": 3.148, "standard_error": 0.047, "cells": 4}, "static_dielectric_constant": {"mean": 13.631, "standard_error": 0.5, "cells": 3}, "tauc_gap_ev": {"mean": 1.197, "standard_error": 0.059, "cells": 4}, "mean_coordination": {"mean": 2.743, "standard_error": 0.013, "cells": 6}, "mean_bond_length_angstrom": {"mean": 2.482, "standard_error": 0.002, "cells": 6}, "formation_energy_ev_per_atom": {"mean": -0.1, "standard_error": 0.002, "cells": 6}, "reuss_lower_bound_on_youngs_modulus_gpa": 21.097, "neighbours": {"As": {"As": {"number": 1.403, "median_distance_angstrom": 2.484}, "Ge": {"number": 0.618, "median_distance_angstrom": 2.473}, "Sb": {"number": 0.333, "median_distance_angstrom": 2.723}, "Se": {"number": 0.729, "median_distance_angstrom": 2.426}}, "Ge": {"As": {"number": 0.781, "median_distance_angstrom": 2.473}, "Ge": {"number": 0.193, "median_distance_angstrom": 2.493}, "Sb": {"number": 0.07, "median_distance_angstrom": 2.718}, "Se": {"number": 2.816, "median_distance_angstrom": 2.393}}, "Sb": {"As": {"number": 0.727, "median_distance_angstrom": 2.723}, "Ge": {"number": 0.121, "median_distance_angstrom": 2.718}, "Sb": {"number": 0.152, "median_distance_angstrom": 2.943}, "Se": {"number": 2.045, "median_distance_angstrom": 2.626}}, "Se": {"As": {"number": 0.38, "median_distance_angstrom": 2.426}, "Ge": {"number": 1.163, "median_distance_angstrom": 2.393}, "Sb": {"number": 0.489, "median_distance_angstrom": 2.626}}}, "spectrum": {"note": "Near and below the gap it includes the defect states that so fast a quench leaves.", "photon_energy_ev": [0.2, 0.7, 1.2, 1.7, 2.2, 2.7, 3.2, 3.7, 4.2], "epsilon_2": [0.0, 0.325, 0.934, 2.506, 5.311, 7.731, 9.355, 10.336, 10.947]}, "notes_on_the_results": {"remarks": ["Cell 3 gave no ions' response. The learned potential, which proposes the ions' moves, kept sliding into other minima.", "HSE06's highest filled and lowest empty levels at Γ, which may be a defect's, lie 0.96, 0.85, 0.61, 1.59 eV apart in the cells. It puts the six levels on each side of the gap 0.41 eV further apart, on average, than r²SCAN does.", "The cells' own indices are 3.144, 3.095, 3.280, 3.070, and those cells' mean density is 4.709 g/cm³."]}, "run_times": ["melt and quench on a learned NEP in LAMMPS, and an anneal on PET-MAD-S 1.6, 6 runs (98 to 102 atoms): 1,556 to 1,648 s each on 4 vCPUs (AMD EPYC).", "r²SCAN+rVV10 relaxation in VASP, 6 runs (98 to 102 atoms): 429 to 1,632 s each on 16 vCPUs (AMD EPYC).", "r²SCAN response to a field in VASP, 4 runs (98 to 102 atoms): 2,471 to 4,043 s each on 16 vCPUs (AMD EPYC).", "r²SCAN+rVV10 force constants in VASP, 3 runs (98 to 102 atoms): 418 to 565 s each on 16 vCPUs (AMD EPYC, Intel Xeon).", "r²SCAN+rVV10 elastic constants in VASP, 6 runs (98 to 102 atoms): 713 to 1,601 s each on 16 vCPUs (AMD EPYC, Intel Xeon).", "HSE06 levels in VASP, 4 runs (98 to 102 atoms): 127 to 278 s each on 16 vCPUs (AMD EPYC, Intel Xeon).", "r²SCAN optical spectrum in VASP, 4 runs (98 to 102 atoms): 464 to 947 s each on 16 vCPUs (AMD EPYC, Intel Xeon).", "r²SCAN+rVV10 force constants in VASP, with no result: 281 s on 16 vCPUs (AMD EPYC)."]}